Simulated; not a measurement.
{"formula": "SrCaNiWO6", "space_group": "Pc", "property": "piezoelectric response", "method": {"name": "r²SCAN+U (U = 2.4 eV on Ni and 3 eV on W), from the Berry phases and stresses of strained cells, the Born charges and the vibrations at Γ, at 0 K, with those charges from Berry phases, and with the electronic permittivity in HSE06, in its magnetic order", "program": "dft", "known_error": "In our tests of r²SCAN on three crystals like wurtzite, d₃₃ was 2 to 20% from the measured one, and a soft crystal's coefficients, or those whose electrons' and atoms' parts largely cancel, can be much further off; none of those tests was on a magnet."}, "notes": ["The coefficients are the independent ones of one domain, in Voigt's notation, with x along a and y in the plane of a and b. e is for a held strain, and d for a free crystal. Both change sign in the inverted crystal.", "The values leave out spin–orbit coupling.", "The remaining notes are on the crystal's structure and ground state.", "In our tests on oxides of divalent Mn or Ni, the gap in r²SCAN with a U was mostly too narrow, by up to 1.8 eV.", "With spin–orbit coupling a gap in r²SCAN+U is usually too narrow, so it needn't be nearer the real one than the gap without.", "r²SCAN+U can choose the wrong magnetic order, or give one to a crystal that really has none."], "caution": "Some of these results are doubtful; see the notes after them.", "values": {"largest_longitudinal_e_C_per_m2": 0.37, "largest_longitudinal_d_pC_per_N": 2.3, "largest_shear_d_pC_per_N": 3.5, "size_of_hydrostatic_d_pC_per_N": 0.4, "largest_longitudinal_g_mV_m_per_N": 14.5, "largest_thickness_coupling_k2_percent": 0.3, "largest_shear_thickness_coupling_k2_percent": 0.5, "largest_clamped_film_e31f_C_per_m2": 0.37, "largest_harvesting_figure_GPa": 0.85, "e_C_per_m2": {"e11": -0.33, "e12": -0.03, "e13": 0.19, "e15": 0.12, "e24": -0.24, "e26": -0.05, "e31": 0.08, "e32": -0.18, "e33": 0.03, "e35": -0.08}, "d_pC_per_N": {"d11": -2.1, "d12": 0.1, "d13": 1.6, "d15": 1.5, "d24": -2.7, "d26": -0.7, "d31": 0.7, "d32": -1.2, "d33": 0.3, "d35": -1.1}, "elastic_constants_GPa": {"C11": 255, "C12": 108, "C13": 113, "C22": 240, "C23": 106, "C33": 254, "C44": 87.2, "C55": 81.0, "C66": 67.8, "C15": 2.7, "C25": -2.8, "C35": 3.9, "C46": 0.6}}, "structure": {"cell": {"a": 5.502, "b": 5.567, "c": 9.533, "beta": 125.19}, "sites": [["Sr", "2a", 0, 0.2231, 0], ["Ca", "2a", 0.4825, 0.2964, 0.497], ["Ni", "2a", 0.2444, 0.2474, 0.7492], ["W", "2a", 0.7458, 0.2488, 0.2504], ["O", "2a", 0.0674, 0.0519, 0.2906], ["O", "2a", 0.4443, 0.462, 0.2193], ["O", "2a", 0.5091, 0.0318, 0.7074], ["O", "2a", 0.5632, 0.2711, 0.009], ["O", "2a", 0.9023, 0.2364, 0.49], ["O", "2a", 0.9916, 0.4806, 0.7847]], "relaxed_in": "r²SCAN+U (U = 2.4 eV on Ni and 3 eV on W)", "starting_structure": "a calculated one from the Alexandria database"}, "ground_state": {"method": "r²SCAN+U", "program": "dft", "energy_above_hull_meV_per_atom": 12, "magnetic_order": "antiferromagnetic"}, "notes_on_the_results": {"notes": ["Those differ slightly, which adds to the error of any difference between the runs, and can by itself fail a check.", "Perturbation theory here doesn't take r²SCAN with spin, so the electronic permittivity, on which k² and g rest in part, is HSE06's. The field's k-mesh was a little too coarse. So HSE06's response is corrected by half of the change that PBEsol+U shows from that mesh to a converged one, since HSE06's electronic permittivity changed by about that share in our tests. Uncorrected, the mean electronic permittivity is 4.34. In our tests HSE06's electronic permittivity was 5% below the measured one in MnO, and 7 to 25% below PBEsol+U's in four oxides.", "The longitudinal e is largest in size along (x, y, z) = (−0.96, 0.00, 0.26), at +0.37 C/m². Of that, +0.06 comes from the electrons with the atoms held, and +0.31 from the atoms' shifts, to which the vibration at 116 cm⁻¹ (65% O and 18% Ca, by kinetic energy) gives +0.28.", "A plate's most nearly longitudinal thickness vibration has a coupling k² of up to 0.3%, with the plate's normal along (x, y, z) = (−0.97, 0.00, 0.25). Along it, the static permittivity with the cell held is 18.2, and the stiffness against stretching is 255 GPa. A shear thickness vibration's k² is up to 0.5%, with the normal along (x, y, z) = (−0.61, 0.51, 0.60). Its motion is along (x, y, z) = (0.79, 0.51, 0.34), with an e of 0.26 C/m² in size and a stiffness at zero field of 74.5 GPa. The static permittivity along that normal is 18.6.", "In a film that its substrate holds in the plane, the transverse coefficient e₃₁,f, which is the charge on its faces for a stretch in the plane, is up to 0.37 C/m² in size, with the film's normal along (x, y, z) = (−0.97, 0.00, 0.24). With that normal, e₃₁,f is −0.37 C/m² for a stretch along (x, y, z) = (0.24, 0.00, 0.97), against −0.17 for one across that. Of the −0.37, −0.03 comes from the electrons with the atoms held, and −0.34 from the atoms' shifts, to which the vibration at 116 cm⁻¹ (65% O and 18% Ca, by kinetic energy) gives −0.25. The harvesting figure e₃₁,f²/ε is up to 0.85 GPa, with the normal along (x, y, z) = (−0.97, 0.00, 0.24), where the film's relative permittivity is 18.3.", "In size, the largest longitudinal d is 2.3 pC/N, along (x, y, z) = (−0.96, 0.00, 0.26). The largest voltage coefficient g of a plate with electrodes on its faces, which is d over the free crystal's permittivity, both along its normal, is 14.5 mV m/N, along (x, y, z) = (−0.97, 0.00, 0.26). The largest shear coefficient of any cut is 3.5 pC/N in size, with the field along (x, y, z) = (−0.62, 0.50, 0.61), and the shear in a plane that contains the field. The hydrostatic coefficient, which is the polarisation that an equal pressure on all sides gives, is 0.4 pC/N in size.", "For comparison, the crystal was relaxed again and calculated wholly in PBEsol, with a U of 6.2 eV on Ni and 6.2 eV on W. Its volume there is 0.8% smaller. Its gap on the k-mesh is then 3.46 eV. That gives a largest longitudinal e of 0.40 C/m² and d of 2.7 pC/N. That relaxation, and any run in PBEsol with phonons or Berry phases, count in this record's times, but not in its values.", "The remaining notes are on the crystal's structure and ground state.", "The ground state's band edges weren't searched for again with spin–orbit coupling, so its gap with that may be too wide."]}, "run_times": {"this_property": ["r²SCAN+U finite-difference Γ-point phonons with their ground state (40 atoms, 16 k-points, spin-polarised): 32 min on 16 vCPUs (Intel Xeon).", "r²SCAN+U single point with Berry-phase polarisation, 70 runs (40 atoms, spin-polarised): from 32 s (45 k-points) to 3.3 min (36 k-points) on 16 vCPUs, summing to 1.8 h.", "HSE06 single point (40 atoms, 9 k-points, spin-polarised): 2.0 min on 16 vCPUs (Intel Xeon).", "HSE06 DFPT permittivity and Born charges with their ground state (40 atoms, 9 k-points, spin-polarised): 46 min on 32 vCPUs (Intel Xeon).", "PBEsol+U single point (40 atoms, 16 k-points, spin-polarised): 42 s on 4 vCPUs (Intel Xeon).", "PBEsol+U single point, 2 runs (40 atoms, spin-polarised): 71 s (80 k-points) and 96 s (96 k-points) on 16 vCPUs (Intel Xeon).", "PBEsol+U single point with band energies, 4 runs (40 atoms, spin-polarised): from 2.0 min (96 k-points, bands at 29 k-points) to 3.8 min (80 k-points, bands at 73 k-points) on 16 vCPUs (Intel Xeon), summing to 11 min.", "PBEsol+U DFPT permittivity and Born charges with their ground state (40 atoms, 9 k-points, spin-polarised): 4.3 min on 16 vCPUs (Intel Xeon).", "PBEsol+U DFPT permittivity and Born charges with their ground state (40 atoms, 16 k-points, further k-points of its own for the field's response, spin-polarised): 2.0 min on 16 vCPUs (Intel Xeon).", "PBEsol+U relaxation (40 atoms, 16 k-points, spin-polarised, 5 steps): 26 s on 16 vCPUs (Intel Xeon).", "PBEsol+U DFPT Γ-point phonons, permittivity and Born charges with their ground state (40 atoms, 24 k-points, further k-points of its own for the field's response, spin-polarised): 13 min on 16 vCPUs (Intel Xeon).", "PBEsol+U single point with Berry-phase polarisation, 9 runs (40 atoms, 45 k-points, spin-polarised): 30 to 91 s each on 16 vCPUs (Intel Xeon), summing to 8.0 min.", "Together these used 73 vCPU-hours."]}}